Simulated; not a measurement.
{"formula": "In(NH3)F3", "space_group": "Aem2", "property": "one free layer's structure and bands, and the energy to peel it off the crystal", "method": {"name": "r²SCAN+rVV10", "program": "dft", "known_error": "In our tests its exfoliation energies lay within the wide scatter of measurements for three crystals and 35% under the one measurement for a fourth, the gaps of 11 monolayers were on average a fifth narrower than tunnelling spectra give on a substrate (which itself narrows them), and the ionisation energies of three dichalcogenides were within 0.15 eV of the usual values on a substrate, so that with the narrow gaps their affinities came out 0.4 to 0.6 eV too large, while wide-gap BN's ionisation energy was 1.5 eV too small."}, "notes": ["Energies are for each Å² that the layer has in the crystal.", "The layers touch through hydrogen atoms and may be held by hydrogen bonds, which hold none of the crystals in our tests.", "A layer's two faces differ, and the crystal's layers all point one way, so the free layer's energy includes that of the field across it, which the crystal lacks.", "The layer is polar, so its ionisation energies and affinities are for its lower face and then its upper one, by the heights in its structure.", "The layer's values leave out spin–orbit coupling.", "The shortest contact between the crystal's layers is H–F.", "The layer was relaxed with about 14 Å of vacuum between its images, keeping its symmetry, and wasn't tested for distortions or unstable vibrations.", "The space group and the ground state are the bulk crystal's, as are the sizes of the errors in the later notes, though their warnings about the method hold for the layer too.", "The remaining notes are on the crystal's structure and ground state.", "The gap in r²SCAN+rVV10 is typically 20 to 30% too narrow, by our tests."], "caution": "Some of these results are doubtful; see the notes after them.", "structure": {"free_layer": {"layer_group_in_its_standard_setting": "pma2", "cell": {"a": 6.038, "b": 5.034, "gamma": 90.0}, "columns": ["element", "x", "y", "height_Å"], "atoms": [["In", 0.25, 0.279, 0.617], ["In", 0.75, 0.721, 0.617], ["N", 0.25, 0.0689, -1.414], ["N", 0.75, 0.9311, -1.414], ["H", 0.1143, 0.1355, -1.899], ["H", 0.3857, 0.1355, -1.899], ["H", 0.6143, 0.8645, -1.899], ["H", 0.8857, 0.8645, -1.899], ["H", 0.25, 0.8685, -1.276], ["H", 0.75, 0.1315, -1.276], ["F", 0.0, 0.5, -0.598], ["F", 0.5, 0.5, -0.598], ["F", 0.0, 0.0, 0.921], ["F", 0.5, 0.0, 0.921], ["F", 0.25, 0.5654, 1.899], ["F", 0.75, 0.4346, 1.899]], "relaxed_in": "r²SCAN+rVV10"}, "bulk_crystal": {"cell": {"a": 5.917, "b": 5.908, "c": 9.71}, "sites": [["In", "4c", 0.2504, 0.25, 0], ["N", "4c", 0.2161, 0.25, 0.222], ["H", "4c", 0.0478, 0.25, 0.2477], ["H", "8d", 0.2878, 0.109, 0.2641], ["F", "4a", 0, 0, 0.4836], ["F", "4b", 0.5, 0, -0.0026], ["F", "4c", 0.2626, 0.25, 0.7899]], "relaxed_in": "r²SCAN+rVV10", "starting_structure": "a guess, made by putting other elements into another crystal's structure, and relaxing or resizing it with learned potentials"}}, "values": {"exfoliation_energy_meV_per_Å2": null, "exfoliation_energy_without_relaxing_the_layer_meV_per_Å2": 188.3, "layer_band_gap_eV": null, "layer_spacing_in_the_crystal_Å": 4.86, "shortest_contact_between_layers_Å": 1.88}, "ground_state": {"method": "r²SCAN+rVV10", "program": "dft", "energy_above_hull_meV_per_atom": 0, "magnetic_order": "none"}, "notes_on_the_results": {"notes": ["The state of the free layer is in doubt, since its cell was still changing at our limit on its steps. So the relaxed layer's figures are unreliable, and none is given as a value. Its structure is given as its runs left it.", "The layer changes its shape when it's freed, with atoms moving by up to 1.6 Å.", "Where the edges lie is less sure than the gap, since other valleys may come close.", "The layer's gap in HSE06 isn't given, since that is set up only for a layer with a gap of its own whose two faces' vacuum levels differ by under 0.5 eV.", "The free layer's field may be why its gap is narrower than the crystal's. Its two edges would then lie towards opposite faces, and light might be only weakly absorbed between them. Neither was calculated."]}, "run_times": {"this_property": ["r²SCAN+rVV10 single point, 7 runs (16 atoms): from 14 s (20 k-points, cell with vacuum) to 34 s (96 k-points) on 4 vCPUs (Intel Xeon), summing to 2.4 min.", "r²SCAN+rVV10 relaxation in a fixed cell, 12 runs (16 atoms): from 6 s (16 k-points, cell with vacuum, 7 steps) to 20 s (16 k-points, cell with vacuum, 8 steps) on 16 vCPUs, summing to 3.0 min.", "r²SCAN+rVV10 single point with band energies, 2 runs (16 atoms, 20 k-points, cell with vacuum): 5 s (bands at 30 k-points) and 12 s (bands at 26 k-points) on 16 vCPUs.", "Together these used 62 vCPU-minutes."]}}